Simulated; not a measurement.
{"formula": "Zn4Se3S", "space_group": "P-43m", "property": "electronic permittivity and Born charges", "method": {"name": "HSE06 perturbation theory, with the ions held, on the structure from r²SCAN", "program": "dft", "known_error": "In our tests of HSE06 on 19 crystals without moments, the electronic permittivity was typically 2% from the measured one, and at worst 35% too low."}, "notes": ["The indices and the reflectance, at normal incidence, hold well below the gap and above the vibrations, and the polarisability is by Clausius and Mossotti's relation.", "Tensors have x along a and y in the plane of a and b, and a Born tensor is that of the atom at its site's listed position, with a row for each direction of the field.", "The structure's stability wasn't tested in HSE06.", "The remaining notes are on the crystal's structure and ground state.", "The gap in r²SCAN is typically 20 to 30% too narrow, by our tests."], "structure": {"cell": {"a": 5.597}, "sites": [["Zn", "4e", 0.2436, 0.2436, 0.2436], ["Se", "3c", 0, 0.5, 0.5], ["S", "1a", 0, 0, 0]], "relaxed_in": "r²SCAN", "starting_structure": "an ordered model of a disordered alloy, made by putting other elements into a structure from the Materials Project or the Crystallography Open Database and relaxing it with the learned potential PET-OMat"}, "values": {"electronic_permittivity": 5.81, "refractive_index": 2.41, "principal_refractive_indices": [2.411, 2.411, 2.411], "birefringence": 0.0, "reflectance_below_the_gap": 0.171, "electronic_polarisability_Å3_per_formula_unit": 25.8, "electronic_permittivity_tensor": [[5.81, 0, 0], [0, 5.81, 0], [0, 0, 5.81]], "born_charges_e": [{"site": "Zn", "mean": 2.05}, {"site": "Se", "mean": -1.98, "tensor": [[-1.89, 0, 0], [0, -2.02, 0], [0, 0, -2.02]]}, {"site": "S", "mean": -2.28}]}, "ground_state": {"method": "r²SCAN", "program": "dft", "energy_above_hull_meV_per_atom": 7, "magnetic_order": "none"}, "run_times": {"this_property": ["HSE06 single point (8 atoms, 32 k-points): 10 s on 16 vCPUs (AMD EPYC).", "HSE06 DFPT permittivity and Born charges with their ground state (8 atoms, 32 k-points, 32-point k-mesh for the field's response in a reduced basis, 3×3×3 k-mesh for the exact exchange in that response): 9.2 min on 16 vCPUs (AMD EPYC).", "Together these used 2.5 vCPU-hours."]}}